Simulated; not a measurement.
{"formula": "Sr2ZnP2", "space_group": "Cmc2_1", "property": "point defect", "of": {"defect": "Zn on Sr's site", "site": ["Sr", "4a", 0, 0.0348, 0]}, "method": {"name": "r²SCAN+rVV10 supercell at one k-point, searched from several starting structures in PBEsol, corrected for its size, and set against HSE06's band edges", "program": "VASP 6.6.1, with our DFT code for the band edges and the permittivity, and pydefect 0.10.1 for the correction"}, "notes": ["Charges from +2 to −2 were calculated, in a supercell of 50 atoms whose images lie 11.1 Å apart. There, at one mean-value k-point, away from Γ, VASP relaxed 18 defect structures with PBEsol, and then, with r²SCAN+rVV10, the best at each charge that the defect held. A relaxation stops, often at its first step in the second functional, once it is predicted to gain under 4 meV more in the first or 8 meV in the second, and that gain is counted. One that runs out of steps may have up to 50 meV left. The size correction (after Kumagai and Oba) uses a static permittivity of 14.3 to 18.2 by axis. Of two sites it is on the one that is lowest at a charge of 0, by 0.44 eV in PBEsol. Its other charges were started only there, and on another site its levels may differ.", "An electron that might trap itself beside it wasn't sought. Only the nearest neighbours are listed, so longer bonds may be left out.", "The remaining notes are on the crystal's structure and ground state.", "The gap in r²SCAN+rVV10 is typically 20 to 30% too narrow, by our tests."], "values": {"host_band_gap_eV": 1.54, "stable_charges": [0], "transition_levels": [], "formation_energy_with_fermi_level_at_valence_band_top_eV": {"+2": 2.11, "0": 1.26, "-1": 3.1, "-2": 4.55}, "formation_energy_with_fermi_level_in_mid_gap_eV": 1.26, "growth_for_these_energies": {"favours_the_defect": "most", "chemical_potentials_from_elements_at_0_K_eV": {"Zn": -0.12, "Sr": -1.53}, "in_equilibrium_with": ["solid SrZn₂P₂ from the Materials Project"]}, "opposite_growth": {"chemical_potentials_from_elements_at_0_K_eV": {"Zn": -0.16, "Sr": -0.92}, "in_equilibrium_with": ["solid Sr₃P₂ from the Materials Project"], "adds_to_formation_energy_eV": 0.66}}, "structure": {"cell": {"a": 4.197, "b": 16.093, "c": 7.395}, "sites": [["Sr", "4a", 0, 0.0348, 0], ["Sr", "4a", 0, 0.2064, 0.3281], ["Zn", "4a", 0, 0.4054, 0.1412], ["P", "4a", 0, 0.165, 0.7215], ["P", "4a", 0, 0.4385, 0.7982]], "relaxed_in": "r²SCAN+rVV10", "starting_structure": "a calculated one from the Alexandria database"}, "ground_state": {"method": "r²SCAN+rVV10", "program": "our DFT code", "energy_above_hull_meV_per_atom": 0, "magnetic_order": "none"}, "notes_on_the_results": {"notes": ["Aligned by the mean electrostatic potential, HSE06's valence-band top lies 0.28 eV below r²SCAN+rVV10's, and its conduction-band bottom 0.13 eV above r²SCAN+rVV10's, whose gap is 1.13 eV with the supercell's settings. Unless it is said below, a deep level stays put while those edges move, so its depth changes by that edge's shift.", "The defect is neutral at every Fermi level, with no level in the gap. No positive state was found to be stable in the gap (though the crossing (+2/0) lies only 0.43 eV inside the valence band). No negative state was found to be stable in the gap (though the crossing (0/−2) lies only 0.10 eV inside the conduction band).", "At a charge of 0, it has 3 P at 2.40 Å and 4 Zn at 3.04 to 3.24 Å, where Sr had 5 P at 2.94 to 3.07 Å and 4 Zn at 3.14 to 3.52 Å (of which 2 P are now 3.71 to 3.81 Å away), and lies 0.9 Å off the site.", "At a charge of −2 it or the atoms near it can rearrange, but the best such structure that was found misses being stable by 0.20 eV where it comes nearest: it has 3 P at 2.37 to 2.90 Å and 4 Zn at 2.43 to 3.13 Å, where Sr had 5 P at 2.94 to 3.07 Å and 4 Zn at 3.14 to 3.52 Å (of which 2 P are now 3.61 to 3.82 Å away), and lies 0.7 Å off the site, and 2 Zn atoms have moved 1.0 to 1.3 Å towards the defect's site."], "on_the_method": {"known_error": "This sort of defect wasn't checked systematically, but donors' levels deeper than 0.1 eV were 0.4 eV from measured ones on average, and anion vacancies' 0.6 eV; formation energies were 0.5 eV off for Schottky and Frenkel pairs, nearly all in halides, and a like calculation of neutral oxygen vacancies was 0.8 eV off."}}, "run_times": {"this_property": ["Our DFT code, r²SCAN single point, 2 runs (10 atoms): 15 s (160 k-points) and 18 s (48 k-points) on 4 vCPUs (AMD EPYC).", "Our DFT code, r²SCAN single point with band energies, 2 runs (10 atoms, 48 k-points): 11 s (bands at 8 k-points) and 24 s (bands at 66 k-points) on 4 vCPUs (AMD EPYC).", "Our DFT code, HSE06 single point (10 atoms, 80 k-points): 48 s on 16 vCPUs (AMD EPYC).", "Our DFT code, r²SCAN single point with band energies (10 atoms, 80 k-points, bands at 4 k-points): 19 s on 4 vCPUs (Intel Xeon).", "Our DFT code, r²SCAN DFPT Γ-point phonons, permittivity and Born charges with their ground state (10 atoms, 120 k-points, 540-point k-mesh for the density and further k-points of its own for the field's response): 68 s on 16 vCPUs (AMD EPYC).", "pydefect, finite-size charge corrections, 17 runs: 1 to 4 s each on 4 vCPUs, summing to 33 s.", "Its runs, timed or not, include those on the perfect crystal, and any on an element, but not those behind its hull of competing phases."]}}